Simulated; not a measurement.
{"property": "hyperfine couplings of a paramagnetic defect, as ESR and ENDOR would see them", "host": "zinc-blende InP", "formula": "InP", "defect": "In on a site of P", "symbol": "In_P", "charge": 0, "spin_S": "1", "method": "Every coupling is calculated by DFT, and not measured, in the plane-wave PAW program VASP 6.6.1 (a patched build), with the tensors as in Szász, Hornos, Marsman and Gali (Phys. Rev. B 88, 075202). Each is under its method's name: the screened hybrid HSE06; DD-PBE0, an unscreened hybrid with a share of 1/ε∞ = 0.103 of exact exchange (with ε∞ from r²SCAN in our DFT code); the meta-GGA r²SCAN; or the GGA PBEsol. With less exact exchange a trapped carrier tends to spread further. The cell has 216 sites, on r²SCAN's lattice from our DFT code, with one mean-value k-point, a cutoff of 280 eV and the PAW files In and P_GW. The starting structure and the spin came from an earlier search over sites, shapes and spins, in r²SCAN and HSE06 in our DFT code. HSE06 relaxed it at that spin, aiming at forces under 0.05 eV/Å. Each method was then made self-consistent at that one structure and spin, from HSE06's orbitals. To show the one k-point's error, which is probably smaller in the hybrids, PBEsol was also run on a 2×2×2 Monkhorst–Pack mesh. It leaves out the frozen core's polarisation at In and P. No quadrupole coupling is given for In, as the field gradient there depends too much on the PAW file or on spin–orbit coupling. No zero-field splitting is given, since this method can't give one for spins on heavier atoms or on separate anions. The calculation is scalar-relativistic, with no spin–orbit coupling, and so has no g shift and no orbital term. It has no vibrations either. Nuclear spins, moments and abundances are from EasySpin's table, after Stone (IAEA INDC(NDS)-0658 and 0650).", "lab_check": "For nuclei other than transition-metal guests' own, the method passed its check against 73 measured couplings of 45 centres: HSE06's median error in a coupling's size was 7%, with 65 within 30%. DD-PBE0's was 7%, r²SCAN's 10% and PBEsol's 19%. HSE06's median error in 16 measured quadrupole couplings' sizes was 8%, and 58 of 71 centres had the point group of their source's model. Signs weren't checked, and many of the measured values were read from abstracts or from others' tables. Another 8 measured centres have no finished calculation.", "known_error": "In tests in HSE06 on a few centres, the largest coupling of the atom with the most spin changed by up to 7% in a cell twice as large (5 centres, in SiC, AlN, Si₃N₄ and HfO₂), by up to 3% with a higher cutoff and finer grids (9 centres), and by under 1% when relaxed further (10). In the first two of those tests, weaker couplings changed by up to 11% and 6%. All of those were at the Γ point. For five more centres in smaller cells of InGaZnO₄, In₂O₃ and ZnO, three of them at a mean-value point, the higher cutoff and finer grids changed none by over 4%. In narrower gaps the spin reaches further, and the errors are larger: for Se⁺ in Si, in PBEsol, 512 sites on a mesh changed the nearest Si's coupling by about 20%, and a weaker one by over a factor of two. Each PAW file was tested on a few small radicals or free ions, against all-electron X2C in PySCF in the same functional, with the coupling's operator by our own code. Each isotope below has VASP's error in a for the worst test with s-like spin, and for the worst with pure p or d spin, whose a comes from polarisation alone, where there was such a test. Those errors are percentages of the all-electron HSE06 value, and a positive one lies on the side away from zero. With p or d spin, much of r²SCAN's and PBEsol's difference from HSE06 in a is this error in the core's treatment, so b and the atoms' spins compare the functionals more fairly. The field gradients weren't tested in that way. Quadrupole couplings of B, Zn, Ga, Ge and In may be somewhat off. Searching 47 defects again, with three times the random moves, found a state that was over 0.1 eV lower at 5 of their 154 stable charges (3%), all in oxides.", "definitions": "Couplings are for H = S·A·I, with the state's whole spin S, and include the sign of the isotope's magnetic moment. The isotropic part a is the contact term. The axial part b is half of the dipolar principal value of largest size, so an axial tensor has a + 2b along its axis and a − b across it. At g = 2, 28.0 MHz splits a line by 1 mT. Vzz is the electric field gradient's principal value of largest size, and η is |Vxx − Vyy|/|Vzz|. In the methods other than HSE06, b and Vzz are from the principal values whose axes lie nearest to HSE06's. An atom's spin is the net spin, in electrons, of all the space that is nearer to it than to any other atom, so a vacancy's is shared among its neighbours. The parts by angular momentum are those within its PAW sphere, which misses much of a diffuse orbital and can take in some of a neighbour's. Places are in Å from the defect's middle. They and the axes are in the Cartesian frame of the primitive cell below. A small v is a vacancy.", "notes": ["Another state, with S = 0, was relaxed too, and in HSE06 lies 0.11 eV above this one."], "structure_in_HSE06": {"in_words": "One In lies on a 4-fold site of P, with 4 In at 2.65 to 2.79 Å.", "atoms_as_element_x_y_z_spin": ["In 0.00 0.00 0.00 0.58", "In 1.53 -1.54 1.51 0.00", "In -1.66 1.66 1.47 0.20", "In 1.49 1.67 -1.66 0.20", "In -1.67 -1.50 -1.66 0.20"]}, "spin_on_all_atoms_by_element": {"HSE06": {"In": 1.29, "P": 0.71}, "DD-PBE0": {"In": 1.24, "P": 0.76}, "r²SCAN": {"In": 1.22, "P": 0.78}, "PBEsol": {"In": 1.17, "P": 0.83}, "PBEsol on the mesh": {"In": 1.19, "P": 0.81}}, "isotopes": {"¹¹⁵In": {"I": "9/2", "γ/2π_MHz/T": 9.386, "Q_barn": 0.77, "natural_abundance_percent": 95.71, "tests_on_radicals": {"with s-like spin": {"all_electron_a_in_HSE06_MHz": 3007, "VASP's_error_percent": {"HSE06": -1, "r²SCAN": 1, "PBEsol": 4}}, "with pure p spin": {"all_electron_a_in_HSE06_MHz": -489, "VASP's_error_percent": {"HSE06": 8, "r²SCAN": 53, "PBEsol": 2}}, "VASP's_error_in_b_in_HSE06_percent": 2}}, "³¹P": {"I": "1/2", "γ/2π_MHz/T": 17.251, "natural_abundance_percent": 100.0, "tests_on_radicals": {"with s-like spin": {"all_electron_a_in_HSE06_MHz": 1159, "VASP's_error_percent": {"HSE06": 2, "r²SCAN": -4, "PBEsol": 3}}, "with pure p spin": {"all_electron_a_in_HSE06_MHz": 131, "VASP's_error_percent": {"HSE06": 14, "r²SCAN": -21, "PBEsol": 31}}, "VASP's_error_in_b_in_HSE06_percent": -1}}}, "about_the_shells": "No symmetry was imposed on the runs. The approximate point group has those of the crystal's operations that keep the nearby atoms within 0.07 Å (0.2 Å in a flexible network, if its bonds match), and the main spins and their couplings within 15%, in HSE06 or on a mesh if one was run. Spins and tensors are averaged over it, since the supercell and its k-point often have less symmetry than the defect. Where they split like nuclei by more than that, the group found is too low. A shell is the nuclei of one element that lie about as far from the defect's middle and whose principal values match within about 5% of the largest, by symmetry or by chance. Its values are their mean, and its place, neighbours and axis are those of one of them. Only the defect's own atoms, those with the most spin and the most strongly coupled are given, and none that lies nearly as close to the defect's image in the next cell. The values are for one frozen structure, whose spin can be gathered on fewer atoms than ESR finds. A real centre that hops or tunnels between like distortions shows their average, and one on another of the host's sites may differ.", "approximate_point_group": "C3v", "shells": [{"nucleus": "¹¹⁵In", "count": 1, "role": "the defect's own and the one with the most spin in HSE06", "place_Å": "0.00 0.00 0.00", "neighbours": "4 In at 2.65 to 2.79 Å", "spin_on_each_atom": {"HSE06": 0.575, "DD-PBE0": 0.541, "r²SCAN": 0.548, "PBEsol": 0.494, "PBEsol on the mesh": 0.495}, "spin_in_its_sphere_in_HSE06": {"s": 0.008, "p": 0.547, "d": 0.023}, "isotropic_a_MHz": {"DD-PBE0": -148, "PBEsol": -63.6, "PBEsol on the mesh": -64.2}, "axial_b_MHz": {"HSE06": -72.6, "DD-PBE0": -68.7, "r²SCAN": -72.5, "PBEsol": -62.1, "PBEsol on the mesh": -56.0}, "principal_values_in_HSE06_MHz": [-322, -105, -105], "axis_of_b_in_HSE06": "0.58 -0.58 0.58"}, {"nucleus": "¹¹⁵In", "count": 3, "place_Å": "1.49 1.67 -1.66", "from_the_nearest_atom_with_the_most_spin_Å": 2.79, "neighbours": "3 P at 2.53 to 2.56 Å and 1 In at 2.79 Å", "spin_on_each_atom": {"HSE06": 0.202, "DD-PBE0": 0.189, "r²SCAN": 0.188, "PBEsol": 0.173, "PBEsol on the mesh": 0.171}, "spin_in_its_sphere_in_HSE06": {"s": 0.029, "p": 0.158, "d": 0.02}, "isotropic_a_MHz": {"HSE06": 292, "DD-PBE0": 277, "r²SCAN": 276, "PBEsol": 267, "PBEsol on the mesh": 262}, "axial_b_MHz": {"HSE06": 47.9, "DD-PBE0": 44.7, "r²SCAN": 46.7, "PBEsol": 40.0, "PBEsol on the mesh": 39.2}, "principal_values_in_HSE06_MHz": [388, 245, 243], "axis_of_b_in_HSE06": "-0.57 -0.58 0.58"}, {"nucleus": "¹¹⁵In", "count": 1, "place_Å": "1.53 -1.54 1.51", "from_the_nearest_atom_with_the_most_spin_Å": 2.65, "neighbours": "3 P at 2.56 to 2.57 Å and 1 In at 2.65 Å", "spin_on_each_atom": {"HSE06": 0.003, "DD-PBE0": 0.006, "r²SCAN": 0.002, "PBEsol": 0.01, "PBEsol on the mesh": 0.019}, "spin_in_its_sphere_in_HSE06": {"s": -0.009, "p": -0.01, "d": 0.011}, "isotropic_a_MHz": {"HSE06": -122, "DD-PBE0": -106, "r²SCAN": -107, "PBEsol": -87.7, "PBEsol on the mesh": -65.7}, "axial_b_MHz": {"PBEsol": -0.57, "PBEsol on the mesh": 2.27}, "principal_values_in_HSE06_MHz": [-125, -121, -121], "axis_of_b_in_HSE06": "0.58 -0.58 0.58"}, {"nucleus": "³¹P", "count": 6, "place_Å": "-0.04 3.01 2.93", "from_the_nearest_atom_with_the_most_spin_Å": 4.19, "neighbours": "4 In at 2.56 to 2.57 Å", "spin_on_each_atom": {"HSE06": 0.069, "DD-PBE0": 0.071, "r²SCAN": 0.073, "PBEsol": 0.072, "PBEsol on the mesh": 0.066}, "spin_in_its_sphere_in_HSE06": {"s": 0.004, "p": 0.036, "d": 0.001}, "isotropic_a_MHz": {"HSE06": 39.7, "DD-PBE0": 37.1, "r²SCAN": 46.3, "PBEsol": 37.1, "PBEsol on the mesh": 38.4}, "axial_b_MHz": {"HSE06": 11.8, "DD-PBE0": 12.0, "r²SCAN": 12.1, "PBEsol": 11.9, "PBEsol on the mesh": 10.5}, "principal_values_in_HSE06_MHz": [63.3, 28.3, 27.5], "axis_of_b_in_HSE06": "0.23 0.68 0.70"}, {"nucleus": "¹¹⁵In", "count": 6, "place_Å": "4.41 4.49 -1.52", "from_the_nearest_atom_with_the_most_spin_Å": 6.48, "neighbours": "4 P at 2.55 to 2.56 Å", "spin_on_each_atom": {"HSE06": 0.014, "DD-PBE0": 0.014, "r²SCAN": 0.014, "PBEsol": 0.015, "PBEsol on the mesh": 0.015}, "spin_in_its_sphere_in_HSE06": {"s": 0.002, "p": 0.011, "d": 0.004}, "isotropic_a_MHz": {"HSE06": 26.5, "DD-PBE0": 28.0, "r²SCAN": 27.8, "PBEsol": 30.6, "PBEsol on the mesh": 40.3}, "axial_b_MHz": {"HSE06": 3.72, "DD-PBE0": 3.77, "r²SCAN": 3.86, "PBEsol": 3.79, "PBEsol on the mesh": 3.61}, "principal_values_in_HSE06_MHz": [34.0, 23.1, 22.5], "axis_of_b_in_HSE06": "-0.52 -0.51 0.68"}, {"nucleus": "³¹P", "count": 3, "place_Å": "-3.07 0.07 -3.07", "from_the_nearest_atom_with_the_most_spin_Å": 4.34, "neighbours": "4 In at 2.53 to 2.56 Å", "spin_on_each_atom": {"HSE06": 0.029, "DD-PBE0": 0.03, "r²SCAN": 0.03, "PBEsol": 0.031, "PBEsol on the mesh": 0.034}, "spin_in_its_sphere_in_HSE06": {"s": 0.001, "p": 0.014, "d": 0.001}, "isotropic_a_MHz": {"HSE06": 11.4, "DD-PBE0": 11.2, "r²SCAN": 14.9, "PBEsol": 11.6, "PBEsol on the mesh": 12.3}, "axial_b_MHz": {"HSE06": 5.48, "DD-PBE0": 5.65, "r²SCAN": 5.69, "PBEsol": 5.53, "PBEsol on the mesh": 5.99}, "principal_values_in_HSE06_MHz": [22.3, 6.46, 5.29], "axis_of_b_in_HSE06": "0.71 -0.04 0.71"}, {"nucleus": "¹¹⁵In", "count": 3, "place_Å": "-4.52 4.52 1.44", "from_the_nearest_atom_with_the_most_spin_Å": 6.56, "neighbours": "4 P at 2.54 to 2.56 Å", "spin_on_each_atom": {"HSE06": 0.007, "DD-PBE0": 0.008, "r²SCAN": 0.007, "PBEsol": 0.009, "PBEsol on the mesh": 0.008}, "spin_in_its_sphere_in_HSE06": {"s": 0.001, "p": 0.006, "d": 0.002}, "isotropic_a_MHz": {"HSE06": 15.2, "DD-PBE0": 16.7, "r²SCAN": 16.2, "PBEsol": 18.6, "PBEsol on the mesh": 18.7}, "axial_b_MHz": {"HSE06": 2.07, "DD-PBE0": 2.15, "r²SCAN": 2.19, "PBEsol": 2.21, "PBEsol on the mesh": 2.16}, "principal_values_in_HSE06_MHz": [19.4, 13.3, 13.0], "axis_of_b_in_HSE06": "-0.48 0.48 0.73"}, {"nucleus": "³¹P", "count": 6, "place_Å": "5.88 0.03 -5.96", "from_the_nearest_atom_with_the_most_spin_Å": 8.37, "neighbours": "4 In at 2.55 to 2.56 Å", "spin_on_each_atom": {"HSE06": 0.017, "DD-PBE0": 0.018, "r²SCAN": 0.019, "PBEsol": 0.021, "PBEsol on the mesh": 0.017}, "spin_in_its_sphere_in_HSE06": {"s": 0.001, "p": 0.01}, "isotropic_a_MHz": {"PBEsol": 8.85, "PBEsol on the mesh": 12.4}, "axial_b_MHz": {"HSE06": 3.08, "DD-PBE0": 3.4, "r²SCAN": 3.45, "PBEsol": 3.84, "PBEsol on the mesh": 2.72}, "principal_values_in_HSE06_MHz": [14.5, 5.26, 5.19], "axis_of_b_in_HSE06": "-0.68 0.27 0.68"}], "agreement_between_methods": {"about": "Each is against HSE06. The overlap is 1 − Σ|s − s′|/Σ(|s| + |s′|) over all atoms, and is 1 where their spins are the same. The counts and the mean are over the shells above that have a principal value of 5 MHz or more in HSE06, and the mean is of the changes' sizes, in the principal value whose axis lies nearest to that of HSE06's largest.", "DD-PBE0": {"overlap_of_the_atoms'_spins": 0.96, "shells_with_the_same_sign_of_a": "8 of 8", "same_strongest_shell": true, "mean_change_in_the_largest_principal_value_percent": 6}, "r²SCAN": {"overlap_of_the_atoms'_spins": 0.96, "shells_with_the_same_sign_of_a": "8 of 8", "same_strongest_shell": true, "mean_change_in_the_largest_principal_value_percent": 11}, "PBEsol": {"overlap_of_the_atoms'_spins": 0.92, "shells_with_the_same_sign_of_a": "8 of 8", "same_strongest_shell": true, "mean_change_in_the_largest_principal_value_percent": 17}}, "host_crystal": {"space_group": "F-43m", "primitive_cell_Å": ["2.9534 -2.9534 0.0000", "-2.9534 0.0000 -2.9533", "2.9534 2.9534 0.0000"], "supercell_matrix": [[-3, -6, -3], [-3, 0, 3], [-3, 0, -3]], "nearest_image_Å": 17.7}, "run_times": ["a rough start in PBEsol or PBEsol+U, an HSE06 relaxation, and the couplings in HSE06 and then in the three other methods, and in PBEsol on a mesh, in VASP (216 atoms): 7,647 s on 32 vCPUs (AMD EPYC).", "a rough start in PBEsol or PBEsol+U and an HSE06 relaxation of the other state, in VASP (216 atoms): 5,471 s on 32 vCPUs (AMD EPYC)."]}